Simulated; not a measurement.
{"formula": "UTaB4", "space_group": "P6/mmm", "property": "orbital make-up of the electronic states", "method": {"name": "r²SCAN, with Löwdin's projections of the states", "program": "our DFT code", "known_error": "In our tests on 61 crystals, our DFT code and VASP agreed within 0.05 eV on a centre and 1 point on a share nine times in ten, but another choice of orbitals often changes a share by 10 to 60% of itself, and typically moves a centre by 0.1 eV, or by 0.3 for an early metal's d and 0.7 for a metal's p."}, "notes": ["Our DFT code projects the states on free atoms' orbitals, made orthogonal by Löwdin's method, and our own script averages over energy, so counts and shares are approximate.", "A shell's centre is the mean energy of the middle 80% of its filled states, over all its element's atoms, and its marks are the means around their 10% and 90% points. Its count includes its share of the bonds, so a formally empty shell has one too.", "Energies are from the Fermi level, and states are counted down to −12 eV, or −17 for U 6d, Ta 5d and B 2p. A shell may have gaps between its marks, so its centre is a mean and needn't be a level. Weight in a distant band can pull a mark far out, and the centre too.", "In reality the 5f states of U are much changed by spin–orbit coupling and by correlation, which are left out, so their figures are only a rough guide.", "Densities of states are of both spins, and are converged to about 5%, except beside narrow peaks and in dips. Those at the Fermi level are averaged over about 0.1 eV, so beside a steep edge they take in its tail.", "The rest of the states lies in shells that aren't named, such as most elements' outer s, or in no orbital, as between the atoms. Most metals' empty p shells aren't projected on, so their neighbours' counts and shares take in part of that weight.", "The d shell of U is wide enough to take in part of the neighbours' states, so its weight in the filled states and at the Fermi level can be too high.", "These states are calculated without spin–orbit coupling, which would split Ta 5d.", "The remaining notes are on the crystal's structure and ground state.", "A partly filled 5f shell has several states in r²SCAN, and a calculation can end in one that is up to 0.1 eV per atom above the lowest, with another gap and another ranking of the magnetic orders. In our tests, r²SCAN's volumes for metals with moments on uranium ran from 4% too small to 7% too large.", "DFT can miss strong correlation in the 5f bands of uranium, so the real states at the Fermi level may be quite different.", "r²SCAN can give a metal moments that are too large, or that the real one lacks, and can choose the wrong order."], "caution": "The crystal's structure or ground state is in some doubt; see the notes after the results.", "structure": {"cell": {"a": 3.082, "c": 7.37}, "sites": [["U", "1a", 0, 0, 0], ["Ta", "1b", 0, 0, 0.5], ["B", "4h", "1/3", "2/3", 0.2738]], "relaxed_in": "r²SCAN", "starting_structure": "a calculated one, made by putting other elements into a structure from the Materials Project or the Crystallography Open Database and relaxing it with the learned potential PET-OMat"}, "values": {"filled_shells": {"U 6d": {"electrons_per_atom": 2.6, "centre_eV": -4.12, "lower_mark_eV": -10.5, "upper_mark_eV": -1.1}, "U 5f": {"electrons_per_atom": 3.0, "centre_eV": -1.21, "lower_mark_eV": -3.7, "upper_mark_eV": -0.3}, "Ta 5d": {"electrons_per_atom": 3.8, "centre_eV": -4.5, "lower_mark_eV": -9.8, "upper_mark_eV": -1.3}, "B 2p": {"electrons_per_atom": 2.4, "centre_eV": -5.19, "lower_mark_eV": -9.9, "upper_mark_eV": -2.3}}, "states_at_the_fermi_level_per_eV_per_atom": 0.36, "mean_states_per_eV_per_atom_in_ranges_from_the_fermi_level": {"−1.5 to 0 eV": 0.36, "−0.3 to 0 eV": 0.29, "0 to 0.3 eV": 0.39, "0 to 1.5 eV": 0.83}, "shares_at_the_fermi_level_percent": {"U 5f": 60, "Ta 5d": 16, "U 6d": 11, "B 2p": 9, "the rest": 4}, "states_at_the_fermi_level_per_eV_per_atom_of_its_element": {"U 6d": 0.24, "U 5f": 1.28, "Ta 5d": 0.34, "B 2p": 0.05}}, "ground_state": {"method": "r²SCAN", "program": "our DFT code", "energy_above_hull_meV_per_atom": 0, "magnetic_order": "antiferromagnetic", "kind_of_order_is_decided_in_this_method": false}, "notes_on_the_results": {"notes": ["Within 1.5 eV of the Fermi level the density of states, per eV and atom and averaged over about 0.1 eV, is highest (1.61) at +1.40 eV. Within 1.5 eV of the Fermi level it is lowest (0.24) at −1.30 eV.", "The remaining notes are on the crystal's structure and ground state.", "The ground state's moments on uranium are the spins alone, without the orbital moments that spin–orbit coupling brings. The real moments on uranium, and their order, may be quite different, and in many such metals they vanish.", "The magnetic order is undecided, since the lowest states are too close to rank with confidence."]}, "run_times": {"this_property": ["Our DFT code, r²SCAN single point with density of states (12 atoms, 507 k-points, 2,880-point k-mesh for the density of states, spin-polarised): 17 s on 16 vCPUs (Intel Xeon)."]}}